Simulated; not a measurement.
{"formula": "CaHf8S16", "space_group": "P-3m1", "property": "one free layer's structure and bands, and the energy to peel it off the crystal", "method": {"name": "r²SCAN+rVV10", "program": "dft", "known_error": "In our tests its exfoliation energies lay within the wide scatter of measurements for three crystals and 35% under the one measurement for a fourth, and of gapless layers only graphene has been compared, whose work function it put 0.3 eV too low."}, "notes": ["The layer's values leave out spin–orbit coupling.", "The shortest contact between the crystal's layers is S–S.", "The layer was relaxed with about 14 Å of vacuum between its images, keeping its symmetry, and wasn't tested for distortions or unstable vibrations. Its cell is converged to about 0.3% by its stress, with any steps made between relaxations in fixed cells.", "The space group and the ground state are the bulk crystal's, as are the sizes of the errors in the later notes, though their warnings about the method hold for the layer too."], "values": {"exfoliation_energy_meV_per_Å2": 20.1, "exfoliation_energy_meV_per_atom": 36, "layer_band_gap_eV": 0.0, "layer_states_at_fermi_level_per_eV_per_atom": 0.35, "layer_work_function_eV": 5.01, "layer_magnetic_order": "none", "layer_thickness_between_outermost_nuclei_Å": 9.73, "layer_strain_when_freed_percent": 0.0, "layer_spacing_in_the_crystal_Å": 12.67, "shortest_contact_between_layers_Å": 3.63}, "structure": {"free_layer": {"layer_group_in_its_standard_setting": "p-3m1", "cell": {"a": 7.214, "b": 7.214, "gamma": 120.0}, "columns": ["element", "x", "y", "height_Å"], "atoms": [["Ca", 0.0, 0.0, 0.0], ["Hf", 0.0, 0.0, -3.52], ["Hf", 0.0037, 0.5018, -3.38], ["Hf", 0.4982, 0.5018, -3.38], ["Hf", 0.4982, 0.9963, -3.38], ["Hf", 0.5018, 0.0037, 3.38], ["Hf", 0.5018, 0.4982, 3.38], ["Hf", 0.9963, 0.4982, 3.38], ["Hf", 0.0, 0.0, 3.52], ["S", 0.1688, 0.3375, -4.863], ["S", 0.1688, 0.8312, -4.863], ["S", 0.6625, 0.8312, -4.863], ["S", 0.6667, 0.3333, -4.79], ["S", 0.3295, 0.1648, -1.909], ["S", 0.8352, 0.1648, -1.909], ["S", 0.8352, 0.6705, -1.909], ["S", 0.3333, 0.6667, -1.887], ["S", 0.6667, 0.3333, 1.887], ["S", 0.1648, 0.3295, 1.909], ["S", 0.1648, 0.8352, 1.909], ["S", 0.6705, 0.8352, 1.909], ["S", 0.3333, 0.6667, 4.79], ["S", 0.3375, 0.1688, 4.863], ["S", 0.8312, 0.1688, 4.863], ["S", 0.8312, 0.6625, 4.863]], "relaxed_in": "r²SCAN+rVV10"}, "bulk_crystal": {"cell": {"a": 7.214, "c": 12.666}, "sites": [["Ca", "1a", 0, 0, 0], ["Hf", "2c", 0, 0, 0.2773], ["Hf", "6i", 0.4981, 0.5019, 0.2664], ["S", "2d", "1/3", "2/3", 0.1485], ["S", "2d", "1/3", "2/3", 0.6222], ["S", "6i", 0.1649, 0.8351, 0.8496], ["S", "6i", 0.1688, 0.8312, 0.3834]], "relaxed_in": "r²SCAN+rVV10", "starting_structure": "a guess, made by putting other elements into another crystal's structure, and relaxing or resizing it with learned potentials"}}, "ground_state": {"method": "r²SCAN+rVV10", "program": "dft", "energy_above_hull_meV_per_atom": 7, "magnetic_order": "none"}, "notes_on_the_results": {"notes": ["The remaining notes are on the crystal's structure and ground state.", "The ground state's Fermi level lies about 0.4 eV above a gap of about 1.4 eV, with 2 electrons between them for every 25 atoms."]}, "run_times": {"this_property": ["r²SCAN+rVV10 single point, 10 runs (25 atoms): from 20 s (64 k-points, cell with vacuum) to 3.0 min (384 k-points) on 16 vCPUs (Intel Xeon), summing to 12 min.", "r²SCAN+rVV10 relaxation in a fixed cell, 2 runs (25 atoms, 64 k-points, cell with vacuum, 5 steps): 13 to 25 s each on 16 vCPUs.", "r²SCAN+rVV10 single point with band energies (25 atoms, 64 k-points, bands at 50 k-points, cell with vacuum): 79 s on 16 vCPUs (Intel Xeon).", "Together these used 3.8 vCPU-hours."]}}